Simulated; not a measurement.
{"formula": "NaLi2IrCl8", "space_group": "P-1", "property": "band gap", "method": {"name": "HSE06, without phonons or spin–orbit coupling", "program": "The DFT code (and the DFT code for the ground state's spin–orbit coupling)", "known_error": "In our one test on a magnet of a 4d or 5d metal HSE06's gap was about 2 eV wider than the measured one, and in 44 magnetic insulators of 3d metals it missed by 0.7 eV on average."}, "notes": ["Whether the gap is direct is judged in the zone of the magnetic cell, which is twice as large as the crystal's primitive cell and folds its bands.", "Spin–orbit coupling, which is left out, may change this gap.", "An atomic sphere holds only a third to three quarters of a 4d or 5d ion's spin.", "The remaining notes are on the crystal's structure and ground state.", "The magnetic orders were compared without spin–orbit coupling, which is strong on Ir, and can change which is lowest.", "r²SCAN+rVV10 can choose the wrong magnetic order, or give one to a crystal that really has none."], "caution": "The crystal's structure or ground state is in some doubt; see the notes after the results.", "structure": {"cell": {"a": 6.072, "b": 6.123, "c": 7.891, "alpha": 68.97, "beta": 90.52, "gamma": 80.33}, "sites": [["Na", "1a", 0, 0, 0], ["Li", "2i", 0.4621, 0.3214, 0.1822], ["Ir", "1b", 0, 0, 0.5], ["Cl", "2i", 0.0656, 0.2747, 0.2194], ["Cl", "2i", 0.1399, 0.216, 0.6436], ["Cl", "2i", 0.3539, 0.7781, 0.5188], ["Cl", "2i", 0.405, 0.7329, 0.0751]], "relaxed_in": "r²SCAN+rVV10", "starting_structure": "a calculated one from the Alexandria database"}, "values": {"band_gap_eV": 0.61, "gap_type": "direct", "least_direct_gap_eV": 0.61, "band_gap_with_spin_orbit_eV": null, "sizes_of_the_largest_moments_within_atomic_spheres_μB": {"Ir": 0.95, "Cl": 0.14}}, "ground_state": {"method": "r²SCAN+rVV10", "program": "The DFT code, and the DFT code for spin–orbit coupling, in r²SCAN's locally collinear form", "energy_above_hull_meV_per_atom": 81, "band_gap_eV": 0.12, "band_gap_with_spin_orbit_eV": 0.13, "magnetic_order": "antiferromagnetic"}, "notes_on_the_results": {"notes": ["HSE06 with spin–orbit coupling isn't set up here for magnets. The change that the coupling makes in r²SCAN+rVV10 would leave a gap of 0.62 eV, but what it does to this partly filled shell there needn't hold in HSE06.", "The remaining notes are on the crystal's structure and ground state.", "By the formula's charges, its Ir has four 5d electrons, and in an octahedron spin–orbit coupling usually leaves such an ion with no moment (J = 0). So the real crystal may well have no moments on Ir, and no order of them. In our tests K₂OsBr₆ and Ba₂YIrO₆ kept their moments even with the coupling, though both are really non-magnetic (Warzanowski et al., doi:10.1103/PhysRevB.108.125120, 2023; and Hammerath et al., arXiv:1707.06027, 2017).", "Spin–orbit coupling takes the ground state's largest spin moment from 0.78 to 0.46 μB.", "The two runs' gaps are 0.13 eV with the coupling and 0.12 eV without it. The gap with the coupling is given as it stands, so its difference from the ground state's own gap includes the change of PAW data. The run with the coupling was started afresh, and also from larger moments. The starts ended within 0.1 meV per atom of each other, and the first is given. The spins' common axis was held where it started, and another may be lower in energy.", "With spin–orbit coupling, Ir's spin density can point many ways within each atom, and r²SCAN has no unique form for that. The run with it takes the locally collinear form, which follows the spin's direction at each point. The gap and Ir's spin can depend strongly on that choice, and on the code. The projected form, which is the DFT code's default and takes only the spin along one axis, tends to give narrower gaps, and the multicollinear form wider ones. None is known to be the most accurate."]}, "run_times": {"this_property": ["HSE06 single point with band energies, 3 runs (24 atoms, 18 k-points, spin-polarised): from 30 s (bands at 7 k-points) to 61 s (bands at 9 k-points) on 32 vCPUs, summing to 2.1 min.", "PBEsol+U single point, 5 runs (24 atoms, 6 k-points, spin-polarised): 7 s each on 4 vCPUs (AMD EPYC), summing to 35 s.", "PBEsol+U search for the lowest filling of the orbitals (24 atoms, 6 k-points, spin-polarised, light settings): 37 s on 4 vCPUs (AMD EPYC).", "Together these used 72 vCPU-minutes."]}}